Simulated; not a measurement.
{"formula": "GaTe", "space_group": "P6_3/mmc", "property": "point defect", "of": {"defect": "Ga vacancy"}, "method": {"name": "HSE06 supercell at one k-point, with the atoms held where r²SCAN+rVV10 left them after a search in PBEsol, and corrected for its size", "program": "VASP 6.6.1, with our DFT code for the band gap and the permittivities, and pydefect 0.10.1 for the correction", "known_error": "This sort of defect wasn't checked systematically, but donors' levels deeper than 0.1 eV were 0.3 eV from measured ones on average, and anion vacancies' 0.5 eV."}, "notes": ["Charges from +3 to −3 were calculated, in a supercell of 56 atoms whose images lie 10.8 Å apart. There, at one mean-value k-point, away from Γ, VASP relaxed 21 defect structures with PBEsol, and then, with r²SCAN+rVV10, the best at each charge that the defect held. A relaxation stops, often at its first step in the second functional, once it is predicted to gain under 4 meV more in the first or 8 meV in the second, and that gain is counted. One that runs out of steps may have up to 50 meV left. The size correction (after Kumagai and Oba) uses a static permittivity of 7.1 to 11.5 by axis.", "Only the nearest neighbours are listed, so longer bonds may be left out.", "The remaining notes are on the crystal's structure and ground state.", "Without spin–orbit coupling, a narrow gap in r²SCAN+rVV10 of a compound of Sb, Te, Hg or Tl can be too wide as well as too narrow."], "caution": "Some of these results are doubtful; see the notes after them.", "structure": {"cell": {"a": 4.068, "c": 16.986}, "sites": [["Ga", "4f", "1/3", "2/3", 0.1786], ["Te", "4f", "1/3", "2/3", 0.6044]], "relaxed_in": "r²SCAN+rVV10", "starting_structure": "a calculated one from the Materials Project"}, "values": {"host_band_gap_eV": 0.89, "stable_charges": [0, -1], "further_charges_may_be_stable": true, "transition_levels": [{"charges": "0/-1", "above_valence_band_eV": null, "below_conduction_band_eV": null}]}, "ground_state": {"method": "r²SCAN+rVV10", "program": "our DFT code", "energy_above_hull_meV_per_atom": 0, "magnetic_order": "none"}, "notes_on_the_results": {"notes": ["VASP then ran HSE06 on four of the defect's structures and on the perfect cell, with the atoms held. Those are the states that were stable in r²SCAN or might become so, and the hybrid hasn't tested any other charge. The valence-band top is the perfect cell's highest level, moved by r²SCAN's step from its k-point to the true top, and the gap of 0.9 eV is HSE06's by our DFT code. These values leave out spin–orbit coupling, which narrows the ground state's gap by 0.09 eV.", "A carrier is widely spread in the hybrid. In so small a cell its exchange with itself and the size correction then make its level too deep, so that isn't settled. In our tests such acceptors came out 0.15 to 0.35 eV deeper than measured.", "As the Fermi level rises through the gap, the defect's charge goes from 0 to −1. (0/−1) isn't settled, and came out 0.08 eV above the valence-band top and 0.81 eV below the conduction-band bottom. No positive state was found to be stable in the gap.", "Counting from the valence-band top, the study from r²SCAN+rVV10's energies, in the same gap, has (0/−1) shallow, about 0.038 eV from the valence-band top by a hydrogen-like model.", "At a charge of 0, with one unpaired electron and 32% of the atoms' spin on one Te, one Te atom nearby moves 1.2 Å towards the site, and then has 3 Ga at 2.72 to 2.74 Å. At a charge of −1, one Ga atom nearby moves 1.1 Å, to lie between two empty sites, and then has 6 Te at 2.93 to 3.39 Å.", "At a charge of 0 a carrier has a wide orbital, which in so small a cell gains up to 0.08 eV too much by exchange with itself, so it may be bound that much less.", "The study in r²SCAN has these doubts, which the hybrid hasn't tested. Two or more of the vacancy's holes can bond the anions around it in many ways, and the search began from few of those. In our tests on cations' vacancies a wider one lowered some states by over 1 eV, and changed the stable charges of 25 of 38, mostly by adding a positive one low in the gap. So at the charges that hold that many holes the energy may be too high, and a stable charge or a level may be missing or wrong."]}, "run_times": {"this_property": ["Our DFT code, r²SCAN single point, 2 runs (8 atoms): 8 s (72 k-points) and 10 s (243 k-points) on 4 vCPUs (AMD EPYC).", "Our DFT code, r²SCAN single point with band energies, 4 runs (8 atoms): from 7 s (98 k-points, bands at 4 k-points) to 18 s (128 k-points, bands at 79 k-points) on 4 vCPUs (AMD EPYC), summing to 44 s.", "Our DFT code, HSE06 single point with band energies (8 atoms, 98 k-points, bands at 1 k-point): 41 s on 16 vCPUs (AMD EPYC).", "Our DFT code, r²SCAN DFPT Γ-point phonons, permittivity and Born charges with their ground state (8 atoms, 128 k-points, 432-point k-mesh for the density and further k-points of its own for the field's response): 47 s on 16 vCPUs (AMD EPYC).", "pydefect, finite-size charge corrections, 25 runs: 2 s each on 4 vCPUs, summing to 50 s.", "Its runs, timed or not, include those on the perfect crystal, and the semilocal search for the defect's structures."]}}